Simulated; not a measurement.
{"formula": "Mg3FePt12", "space_group": "P4/mmm", "property": "altermagnetism and spin splitting", "method": {"name": "r²SCAN", "program": "dft", "known_error": "Its classing of a given order agreed with a second analysis for all 137 antiferromagnets in our tests, so it is as sure as the calculated order and structure."}, "notes": ["These values belong to the calculated collinear order, which may well not be the real one, and another order would have others.", "The values leave out spin–orbit coupling.", "The remaining notes are on the crystal's structure and ground state.", "r²SCAN puts the magnetic metals Cr, Fe and Co too low in energy beside many of their compounds, so one that has been made can seem unstable, most of all where that element is among its competing phases.", "r²SCAN can give a metal moments that are too large, or that the real one lacks, and can choose the wrong order."], "caution": "The crystal's structure or ground state is in some doubt; see the notes after the results.", "structure": {"cell": {"a": 3.92, "c": 15.654}, "sites": [["Mg", "1a", 0, 0, 0], ["Mg", "2g", 0, 0, 0.251], ["Fe", "1b", 0, 0, 0.5], ["Pt", "1c", 0.5, 0.5, 0], ["Pt", "1d", 0.5, 0.5, 0.5], ["Pt", "2h", 0.5, 0.5, 0.2519], ["Pt", "4i", 0, 0.5, 0.1257], ["Pt", "4i", 0, 0.5, 0.3788]], "relaxed_in": "r²SCAN", "starting_structure": "a calculated one from the Alexandria database"}, "values": {"is_altermagnet": false, "largest_spin_moment_within_a_sphere_μB": 3.55}, "ground_state": {"method": "r²SCAN", "program": "dft", "energy_above_hull_meV_per_atom": 1, "magnetic_order": "antiferromagnetic", "kind_of_order_is_decided_in_this_method": false}, "notes_on_the_results": {"notes": ["In the calculated order, spins are parallel out to 14.13 Å, and opposed in all of the Fe–Fe pairs at 15.65 Å and in none at 15.68 Å. The real crystal's pattern can be another.", "It isn't an altermagnet, since a translation takes one spin's atoms to the other's, which makes the two spins' bands the same at every k-point. None of the orders that were searched is one.", "The remaining notes are on the crystal's structure and ground state.", "The magnetic order is undecided, since the lowest states are too close to rank with confidence."]}}